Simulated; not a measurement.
{"formula": "TlInGeF6", "space_group": "P3m1", "property": "band gap", "method": {"name": "HSE06, without phonons or spin–orbit coupling, but for the values that name the coupling", "program": "dft", "known_error": "In our tests on ten halides of Tl or Pb, HSE06 without spin–orbit coupling missed the measured gap by 0.3 eV on average, either way."}, "notes": ["The change that spin–orbit coupling makes to the gap is from HSE06 made self-consistent with it.", "In our tests on five halides of Tl or Pb, HSE06's gap with the coupling was 0.4 to 1.0 eV narrower than the measured one."], "values": {"band_gap_eV": 4.65, "gap_type": "indirect", "valence_top_at": "H", "conduction_bottom_at": "K", "least_direct_gap_eV": 4.76, "least_direct_gap_at": "K", "band_gap_with_spin_orbit_eV": 4.39, "least_direct_gap_with_spin_orbit_eV": 4.49}, "structure": {"cell": {"a": 5.834, "c": 4.905}, "sites": [["Tl", "1a", 0, 0, 0], ["In", "1b", "1/3", "2/3", 0.4226], ["Ge", "1c", "2/3", "1/3", 0.6698], ["F", "3d", 0.5185, 0.4815, 0.8759], ["F", "3d", 0.8143, 0.1857, 0.4608]], "relaxed_in": "r²SCAN", "starting_structure": "a calculated one from the Alexandria database"}, "ground_state": {"method": "r²SCAN", "program": "dft", "energy_above_hull_meV_per_atom": 81, "band_gap_eV": 4.02, "band_gap_with_spin_orbit_eV": 3.73, "magnetic_order": "none"}, "run_times": {"this_property": ["HSE06 single point with band energies (9 atoms, 48 k-points, bands at 2 k-points): 18 s on 16 vCPUs (Intel Xeon).", "HSE06 single point (9 atoms, 36 k-points): 8 s on 16 vCPUs (Intel Xeon).", "HSE06+SOC single point (9 atoms, 36 k-points): 34 s on 16 vCPUs (Intel Xeon).", "Together these used 16 vCPU-minutes."]}}